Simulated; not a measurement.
{"series": "A molecule breaks one of a surface atom's bonds (the etchant: H₂O; the proton's relay: H₂O; the surface: amorphous SiO₂ with 4.1 OH per nm²; the site: 3; the atom's end groups at first: (OH); the kind of bond: one to the solid; the earlier steps' gas: H₂O)", "what_changes": "the number of earlier steps on that atom", "about": "These values are gathered from the members' own records, and the series may have further members that aren't given here. A pair of members is compared in the methods that have both. The methods disagree on it if two put it in opposite orders, each by more than any stated margin, and it's otherwise too close to tell if one is within that margin. Signs are counted likewise. A percentage is null where the mean size is within the margin. Agreement between methods doesn't show that they're right.", "quantities": [{"quantity": "the barrier from the lowest earlier minimum on the surface to the saddle, in eV", "methods_and_checks": ["Plane-wave PAW DFT on slabs in VASP 6.6.1, with no zero-point terms. A learned potential proposed the structures, r²SCAN+rVV10 converged them, and any other method is a single point on those. Where 17 saddles from the same search were set against experiments, mostly for small molecules on silicon and metals, r²SCAN+rVV10's energy from the gas was off by 0.38 eV on average (70% of their mean size), and too low in 16. Against seven measured activation energies of eliminations from silanes, halodisilanes and germanes in the gas, r²SCAN+rVV10 with zero-point terms was off by 0.18 eV on average (8%), and missed our mark on the changes between like reactions (0.28 eV off, or about 100% of their mean size). On those molecules ωB97M-V (7%) and CCSD(T) (5%) met our marks. The highest step of one atom's removal didn't predict the measured activation energies of eight whole etches of Si and SiO₂, and missed our mark. Three of those, all by halogens or their atoms, had a stage for which no path to a stable product was found, and the other five were off by 0.8 eV on average (about 80%). These checks, and any counts of repeated searches, are from calculations in our DFT code, another code. The quickest 26 of 28 steps that were searched afresh in both codes had the same sort of outcome, though in one a search found only a part of the path. Their r²SCAN+rVV10 barriers and other energies differed by a mean 0.018 eV (under 2%), and by at most 0.05 eV but for two reaction energies (0.13 and 0.28 eV), whose searches probably found different products. The other 2 weren't compared. RPBE has no dispersion term, so can put a state that dispersion binds, as it does a large adsorbed molecule, far too high. The methods' agreement is therefore also counted without it. A value “on a cluster” is a hybrid's on the slab, corrected to the named method on a cluster that is cut from it, and so isn't independent of that hybrid's."], "members": [{"member": "0, (*O)₃Si(OH), bond to *O (a back bond)", "note": "Its own record lists a doubt.", "r²SCAN+rVV10": 1.43, "CCSD(T) on a cluster": 1.68, "HSE06-D3(BJ)": 1.56, "rev-vdW-DF2": 1.4, "RPBE": 1.62, "ωB97M-V on a cluster": 1.59}, {"member": "1, (*O)₂Si(OH)₂, bond to *O (a back bond)", "note": "Its own record lists a doubt.", "r²SCAN+rVV10": 1.17, "CCSD(T) on a cluster": 1.41, "HSE06-D3(BJ)": 1.34, "rev-vdW-DF2": 1.15, "RPBE": 1.67, "ωB97M-V on a cluster": 1.31}, {"member": "2, (*O)Si(OH)₃, bond to *O (a back bond)", "note": "Its own record lists a doubt. Its saddle is very loose, or another motion's.", "r²SCAN+rVV10": 1.65, "CCSD(T) on a cluster": 1.83, "HSE06-D3(BJ)": 1.81, "rev-vdW-DF2": 1.7, "RPBE": 2.18, "ωB97M-V on a cluster": 1.75}], "agreement": {"margin": 0.03, "all methods but CCSD(T) on a cluster and RPBE and ωB97M-V on a cluster": {"on_each_member's_sign": {"agree": 3, "disagree": 0}, "on_each_pair's_order": {"agree": 3, "disagree": 0}}, "all methods": {"on_each_member's_sign": {"agree": 3, "disagree": 0}, "on_each_pair's_order": {"agree": 2, "disagree": 1}}, "HSE06-D3(BJ) against r²SCAN+rVV10": {"on_each_member's_sign": {"agree": 3, "disagree": 0}, "on_each_pair's_order": {"agree": 3, "disagree": 0}, "mean_difference": 0.153, "mean_absolute_difference_as_percent_of_the_mean_size": 10.8, "mean_absolute_difference_in_changes_between_members_as_percent_of_their_mean_size": 8.3}, "rev-vdW-DF2 against r²SCAN+rVV10": {"on_each_member's_sign": {"agree": 3, "disagree": 0}, "on_each_pair's_order": {"agree": 3, "disagree": 0}, "mean_difference": 0.0, "mean_absolute_difference_as_percent_of_the_mean_size": 2.4, "mean_absolute_difference_in_changes_between_members_as_percent_of_their_mean_size": 16.7}, "CCSD(T) on a cluster against r²SCAN+rVV10": {"on_each_member's_sign": {"agree": 3, "disagree": 0}, "on_each_pair's_order": {"agree": 3, "disagree": 0}, "mean_difference": 0.223, "mean_absolute_difference_as_percent_of_the_mean_size": 15.8, "mean_absolute_difference_in_changes_between_members_as_percent_of_their_mean_size": 14.6}, "RPBE against r²SCAN+rVV10": {"on_each_member's_sign": {"agree": 3, "disagree": 0}, "on_each_pair's_order": {"agree": 2, "disagree": 1}, "mean_difference": 0.407, "mean_absolute_difference_as_percent_of_the_mean_size": 28.7, "mean_absolute_difference_in_changes_between_members_as_percent_of_their_mean_size": 70.8}, "ωB97M-V on a cluster against r²SCAN+rVV10": {"on_each_member's_sign": {"agree": 3, "disagree": 0}, "on_each_pair's_order": {"agree": 3, "disagree": 0}, "mean_difference": 0.133, "mean_absolute_difference_as_percent_of_the_mean_size": 9.4, "mean_absolute_difference_in_changes_between_members_as_percent_of_their_mean_size": 12.5}}}, {"quantity": "the largest rise on the whole way from the reactants to the products, any desorption included, in eV", "methods_and_checks": ["Plane-wave PAW DFT on slabs in VASP 6.6.1, with no zero-point terms. A learned potential proposed the structures, r²SCAN+rVV10 converged them, and any other method is a single point on those. Where 17 saddles from the same search were set against experiments, mostly for small molecules on silicon and metals, r²SCAN+rVV10's energy from the gas was off by 0.38 eV on average (70% of their mean size), and too low in 16. Against seven measured activation energies of eliminations from silanes, halodisilanes and germanes in the gas, r²SCAN+rVV10 with zero-point terms was off by 0.18 eV on average (8%), and missed our mark on the changes between like reactions (0.28 eV off, or about 100% of their mean size). On those molecules ωB97M-V (7%) and CCSD(T) (5%) met our marks. The highest step of one atom's removal didn't predict the measured activation energies of eight whole etches of Si and SiO₂, and missed our mark. Three of those, all by halogens or their atoms, had a stage for which no path to a stable product was found, and the other five were off by 0.8 eV on average (about 80%). These checks, and any counts of repeated searches, are from calculations in our DFT code, another code. The quickest 26 of 28 steps that were searched afresh in both codes had the same sort of outcome, though in one a search found only a part of the path. Their r²SCAN+rVV10 barriers and other energies differed by a mean 0.018 eV (under 2%), and by at most 0.05 eV but for two reaction energies (0.13 and 0.28 eV), whose searches probably found different products. The other 2 weren't compared. RPBE has no dispersion term, so can put a state that dispersion binds, as it does a large adsorbed molecule, far too high. The methods' agreement is therefore also counted without it. A value “on a cluster” is a hybrid's on the slab, corrected to the named method on a cluster that is cut from it, and so isn't independent of that hybrid's."], "members": [{"member": "0, (*O)₃Si(OH), bond to *O (a back bond)", "note": "Its own record lists a doubt.", "r²SCAN+rVV10": 1.43, "CCSD(T) on a cluster": 1.68, "HSE06-D3(BJ)": 1.56, "rev-vdW-DF2": 1.4, "RPBE": 1.62, "ωB97M-V on a cluster": 1.59}, {"member": "1, (*O)₂Si(OH)₂, bond to *O (a back bond)", "note": "Its own record lists a doubt.", "r²SCAN+rVV10": 1.17, "CCSD(T) on a cluster": 1.41, "HSE06-D3(BJ)": 1.34, "rev-vdW-DF2": 1.15, "RPBE": 1.67, "ωB97M-V on a cluster": 1.31}, {"member": "2, (*O)Si(OH)₃, bond to *O (a back bond)", "note": "Its own record lists a doubt. It includes the relay's own desorption.", "r²SCAN+rVV10": 2.27, "CCSD(T) on a cluster": 2.11, "HSE06-D3(BJ)": 2.19, "rev-vdW-DF2": 2.1, "RPBE": 2.18, "ωB97M-V on a cluster": 2.12}], "agreement": {"margin": 0.03, "all methods but CCSD(T) on a cluster and RPBE and ωB97M-V on a cluster": {"on_each_member's_sign": {"agree": 3, "disagree": 0}, "on_each_pair's_order": {"agree": 3, "disagree": 0}}, "all methods": {"on_each_member's_sign": {"agree": 3, "disagree": 0}, "on_each_pair's_order": {"agree": 2, "disagree": 1}}, "HSE06-D3(BJ) against r²SCAN+rVV10": {"on_each_member's_sign": {"agree": 3, "disagree": 0}, "on_each_pair's_order": {"agree": 3, "disagree": 0}, "mean_difference": 0.0733, "mean_absolute_difference_as_percent_of_the_mean_size": 7.8, "mean_absolute_difference_in_changes_between_members_as_percent_of_their_mean_size": 22.7}, "rev-vdW-DF2 against r²SCAN+rVV10": {"on_each_member's_sign": {"agree": 3, "disagree": 0}, "on_each_pair's_order": {"agree": 3, "disagree": 0}, "mean_difference": -0.0733, "mean_absolute_difference_as_percent_of_the_mean_size": 4.5, "mean_absolute_difference_in_changes_between_members_as_percent_of_their_mean_size": 13.6}, "CCSD(T) on a cluster against r²SCAN+rVV10": {"on_each_member's_sign": {"agree": 3, "disagree": 0}, "on_each_pair's_order": {"agree": 3, "disagree": 0}, "mean_difference": 0.11, "mean_absolute_difference_as_percent_of_the_mean_size": 13.3, "mean_absolute_difference_in_changes_between_members_as_percent_of_their_mean_size": 37.3}, "RPBE against r²SCAN+rVV10": {"on_each_member's_sign": {"agree": 3, "disagree": 0}, "on_each_pair's_order": {"agree": 2, "disagree": 1}, "mean_difference": 0.2, "mean_absolute_difference_as_percent_of_the_mean_size": 16.0, "mean_absolute_difference_in_changes_between_members_as_percent_of_their_mean_size": 53.6}, "ωB97M-V on a cluster against r²SCAN+rVV10": {"on_each_member's_sign": {"agree": 3, "disagree": 0}, "on_each_pair's_order": {"agree": 3, "disagree": 0}, "mean_difference": 0.05, "mean_absolute_difference_as_percent_of_the_mean_size": 9.2, "mean_absolute_difference_in_changes_between_members_as_percent_of_their_mean_size": 28.2}}}, {"quantity": "the saddle's energy from the gas, in eV", "methods_and_checks": ["Plane-wave PAW DFT on slabs in VASP 6.6.1, with no zero-point terms. A learned potential proposed the structures, r²SCAN+rVV10 converged them, and any other method is a single point on those. Where 17 saddles from the same search were set against experiments, mostly for small molecules on silicon and metals, r²SCAN+rVV10's energy from the gas was off by 0.38 eV on average (70% of their mean size), and too low in 16. Against seven measured activation energies of eliminations from silanes, halodisilanes and germanes in the gas, r²SCAN+rVV10 with zero-point terms was off by 0.18 eV on average (8%), and missed our mark on the changes between like reactions (0.28 eV off, or about 100% of their mean size). On those molecules ωB97M-V (7%) and CCSD(T) (5%) met our marks. The highest step of one atom's removal didn't predict the measured activation energies of eight whole etches of Si and SiO₂, and missed our mark. Three of those, all by halogens or their atoms, had a stage for which no path to a stable product was found, and the other five were off by 0.8 eV on average (about 80%). These checks, and any counts of repeated searches, are from calculations in our DFT code, another code. The quickest 26 of 28 steps that were searched afresh in both codes had the same sort of outcome, though in one a search found only a part of the path. Their r²SCAN+rVV10 barriers and other energies differed by a mean 0.018 eV (under 2%), and by at most 0.05 eV but for two reaction energies (0.13 and 0.28 eV), whose searches probably found different products. The other 2 weren't compared. RPBE has no dispersion term, so can put a state that dispersion binds, as it does a large adsorbed molecule, far too high. The methods' agreement is therefore also counted without it. A value “on a cluster” is a hybrid's on the slab, corrected to the named method on a cluster that is cut from it, and so isn't independent of that hybrid's."], "members": [{"member": "0, (*O)₃Si(OH), bond to *O (a back bond)", "note": "Its own record lists a doubt.", "r²SCAN+rVV10": 0.0, "CCSD(T) on a cluster": 0.39, "HSE06-D3(BJ)": 0.21, "rev-vdW-DF2": 0.06, "RPBE": 0.98, "ωB97M-V on a cluster": 0.28}, {"member": "1, (*O)₂Si(OH)₂, bond to *O (a back bond)", "note": "Its own record lists a doubt.", "r²SCAN+rVV10": -0.25, "CCSD(T) on a cluster": 0.13, "HSE06-D3(BJ)": -0.01, "rev-vdW-DF2": -0.2, "RPBE": 0.78, "ωB97M-V on a cluster": 0.01}, {"member": "2, (*O)Si(OH)₃, bond to *O (a back bond)", "note": "Its own record lists a doubt. Its saddle is very loose, or another motion's.", "r²SCAN+rVV10": 0.17, "CCSD(T) on a cluster": 0.55, "HSE06-D3(BJ)": 0.42, "rev-vdW-DF2": 0.3, "RPBE": 1.45, "ωB97M-V on a cluster": 0.43}], "agreement": {"margin": 0.03, "all methods but CCSD(T) on a cluster and RPBE and ωB97M-V on a cluster": {"on_each_member's_sign": {"agree": 1, "disagree": 0, "too_close_to_tell": 2}, "on_each_pair's_order": {"agree": 3, "disagree": 0}}, "all methods": {"on_each_member's_sign": {"agree": 1, "disagree": 1, "too_close_to_tell": 1}, "on_each_pair's_order": {"agree": 3, "disagree": 0}}, "HSE06-D3(BJ) against r²SCAN+rVV10": {"on_each_member's_sign": {"agree": 1, "disagree": 0, "too_close_to_tell": 2}, "on_each_pair's_order": {"agree": 3, "disagree": 0}, "mean_difference": 0.233, "mean_absolute_difference_as_percent_of_the_mean_size": 166.7, "mean_absolute_difference_in_changes_between_members_as_percent_of_their_mean_size": 9.5}, "rev-vdW-DF2 against r²SCAN+rVV10": {"on_each_member's_sign": {"agree": 2, "disagree": 0, "too_close_to_tell": 1}, "on_each_pair's_order": {"agree": 3, "disagree": 0}, "mean_difference": 0.08, "mean_absolute_difference_as_percent_of_the_mean_size": 57.1, "mean_absolute_difference_in_changes_between_members_as_percent_of_their_mean_size": 19.0}, "CCSD(T) on a cluster against r²SCAN+rVV10": {"on_each_member's_sign": {"agree": 1, "disagree": 1, "too_close_to_tell": 1}, "on_each_pair's_order": {"agree": 3, "disagree": 0}, "mean_difference": 0.383, "mean_absolute_difference_as_percent_of_the_mean_size": 273.8, "mean_absolute_difference_in_changes_between_members_as_percent_of_their_mean_size": 2.4}, "RPBE against r²SCAN+rVV10": {"on_each_member's_sign": {"agree": 1, "disagree": 1, "too_close_to_tell": 1}, "on_each_pair's_order": {"agree": 3, "disagree": 0}, "mean_difference": 1.1, "mean_absolute_difference_as_percent_of_the_mean_size": 783.3, "mean_absolute_difference_in_changes_between_members_as_percent_of_their_mean_size": 71.4}, "ωB97M-V on a cluster against r²SCAN+rVV10": {"on_each_member's_sign": {"agree": 1, "disagree": 0, "too_close_to_tell": 2}, "on_each_pair's_order": {"agree": 3, "disagree": 0}, "mean_difference": 0.267, "mean_absolute_difference_as_percent_of_the_mean_size": 190.5, "mean_absolute_difference_in_changes_between_members_as_percent_of_their_mean_size": 4.8}}}, {"quantity": "the adsorption energy, in eV", "methods_and_checks": ["Plane-wave PAW DFT on slabs in VASP 6.6.1, with no zero-point terms. A learned potential proposed the structures, r²SCAN+rVV10 converged them, and any other method is a single point on those. Where 17 saddles from the same search were set against experiments, mostly for small molecules on silicon and metals, r²SCAN+rVV10's energy from the gas was off by 0.38 eV on average (70% of their mean size), and too low in 16. Against seven measured activation energies of eliminations from silanes, halodisilanes and germanes in the gas, r²SCAN+rVV10 with zero-point terms was off by 0.18 eV on average (8%), and missed our mark on the changes between like reactions (0.28 eV off, or about 100% of their mean size). On those molecules ωB97M-V (7%) and CCSD(T) (5%) met our marks. The highest step of one atom's removal didn't predict the measured activation energies of eight whole etches of Si and SiO₂, and missed our mark. Three of those, all by halogens or their atoms, had a stage for which no path to a stable product was found, and the other five were off by 0.8 eV on average (about 80%). These checks, and any counts of repeated searches, are from calculations in our DFT code, another code. The quickest 26 of 28 steps that were searched afresh in both codes had the same sort of outcome, though in one a search found only a part of the path. Their r²SCAN+rVV10 barriers and other energies differed by a mean 0.018 eV (under 2%), and by at most 0.05 eV but for two reaction energies (0.13 and 0.28 eV), whose searches probably found different products. The other 2 weren't compared. RPBE has no dispersion term, so can put a state that dispersion binds, as it does a large adsorbed molecule, far too high. The methods' agreement is therefore also counted without it. A value “on a cluster” is a hybrid's on the slab, corrected to the named method on a cluster that is cut from it, and so isn't independent of that hybrid's."], "members": [{"member": "0, (*O)₃Si(OH), bond to *O (a back bond)", "note": "Its own record lists a doubt.", "r²SCAN+rVV10": -1.44, "CCSD(T) on a cluster": -1.29, "HSE06-D3(BJ)": -1.35, "rev-vdW-DF2": -1.34, "RPBE": -0.64, "ωB97M-V on a cluster": -1.31}, {"member": "1, (*O)₂Si(OH)₂, bond to *O (a back bond)", "note": "Its own record lists a doubt.", "r²SCAN+rVV10": -1.42, "CCSD(T) on a cluster": -1.28, "HSE06-D3(BJ)": -1.35, "rev-vdW-DF2": -1.34, "RPBE": -0.89, "ωB97M-V on a cluster": -1.3}, {"member": "2, (*O)Si(OH)₃, bond to *O (a back bond)", "note": "Its own record lists a doubt.", "r²SCAN+rVV10": -1.48, "CCSD(T) on a cluster": -1.28, "HSE06-D3(BJ)": -1.39, "rev-vdW-DF2": -1.4, "RPBE": -0.73, "ωB97M-V on a cluster": -1.32}], "agreement": {"margin": 0.03, "all methods but CCSD(T) on a cluster and RPBE and ωB97M-V on a cluster": {"on_each_member's_sign": {"agree": 3, "disagree": 0}, "on_each_pair's_order": {"agree": 2, "disagree": 0, "too_close_to_tell": 1}}, "all methods": {"on_each_member's_sign": {"agree": 3, "disagree": 0}, "on_each_pair's_order": {"agree": 0, "disagree": 1, "too_close_to_tell": 2}}, "HSE06-D3(BJ) against r²SCAN+rVV10": {"on_each_member's_sign": {"agree": 3, "disagree": 0}, "on_each_pair's_order": {"agree": 2, "disagree": 0, "too_close_to_tell": 1}, "mean_difference": 0.0833, "mean_absolute_difference_as_percent_of_the_mean_size": 5.8, "mean_absolute_difference_in_changes_between_members_as_percent_of_their_mean_size": 33.3}, "rev-vdW-DF2 against r²SCAN+rVV10": {"on_each_member's_sign": {"agree": 3, "disagree": 0}, "on_each_pair's_order": {"agree": 2, "disagree": 0, "too_close_to_tell": 1}, "mean_difference": 0.0867, "mean_absolute_difference_as_percent_of_the_mean_size": 6.0, "mean_absolute_difference_in_changes_between_members_as_percent_of_their_mean_size": 33.3}, "CCSD(T) on a cluster against r²SCAN+rVV10": {"on_each_member's_sign": {"agree": 3, "disagree": 0}, "on_each_pair's_order": {"agree": 0, "disagree": 0, "too_close_to_tell": 3}, "mean_difference": 0.163, "mean_absolute_difference_as_percent_of_the_mean_size": 11.3, "mean_absolute_difference_in_changes_between_members_as_percent_of_their_mean_size": 100.0}, "RPBE against r²SCAN+rVV10": {"on_each_member's_sign": {"agree": 3, "disagree": 0}, "on_each_pair's_order": {"agree": 1, "disagree": 1, "too_close_to_tell": 1}, "mean_difference": 0.693, "mean_absolute_difference_as_percent_of_the_mean_size": 47.9, "mean_absolute_difference_in_changes_between_members_as_percent_of_their_mean_size": 450.0}, "ωB97M-V on a cluster against r²SCAN+rVV10": {"on_each_member's_sign": {"agree": 3, "disagree": 0}, "on_each_pair's_order": {"agree": 0, "disagree": 0, "too_close_to_tell": 3}, "mean_difference": 0.137, "mean_absolute_difference_as_percent_of_the_mean_size": 9.4, "mean_absolute_difference_in_changes_between_members_as_percent_of_their_mean_size": 66.7}}}, {"quantity": "the reaction energy, in eV", "methods_and_checks": ["Plane-wave PAW DFT on slabs in VASP 6.6.1, with no zero-point terms. A learned potential proposed the structures, r²SCAN+rVV10 converged them, and any other method is a single point on those. Where 17 saddles from the same search were set against experiments, mostly for small molecules on silicon and metals, r²SCAN+rVV10's energy from the gas was off by 0.38 eV on average (70% of their mean size), and too low in 16. Against seven measured activation energies of eliminations from silanes, halodisilanes and germanes in the gas, r²SCAN+rVV10 with zero-point terms was off by 0.18 eV on average (8%), and missed our mark on the changes between like reactions (0.28 eV off, or about 100% of their mean size). On those molecules ωB97M-V (7%) and CCSD(T) (5%) met our marks. The highest step of one atom's removal didn't predict the measured activation energies of eight whole etches of Si and SiO₂, and missed our mark. Three of those, all by halogens or their atoms, had a stage for which no path to a stable product was found, and the other five were off by 0.8 eV on average (about 80%). These checks, and any counts of repeated searches, are from calculations in our DFT code, another code. The quickest 26 of 28 steps that were searched afresh in both codes had the same sort of outcome, though in one a search found only a part of the path. Their r²SCAN+rVV10 barriers and other energies differed by a mean 0.018 eV (under 2%), and by at most 0.05 eV but for two reaction energies (0.13 and 0.28 eV), whose searches probably found different products. The other 2 weren't compared. RPBE has no dispersion term, so can put a state that dispersion binds, as it does a large adsorbed molecule, far too high. The methods' agreement is therefore also counted without it. A value “on a cluster” is a hybrid's on the slab, corrected to the named method on a cluster that is cut from it, and so isn't independent of that hybrid's."], "members": [{"member": "0, (*O)₃Si(OH), bond to *O (a back bond)", "note": "Its own record lists a doubt. It's to the lowest product found, which is at another bond or site than the path. The path's own is -0.61 eV in r²SCAN+rVV10.", "r²SCAN+rVV10": -1.29, "HSE06-D3(BJ)": -1.18, "rev-vdW-DF2": -1.18, "RPBE": -0.79}, {"member": "1, (*O)₂Si(OH)₂, bond to *O (a back bond)", "note": "Its own record lists a doubt. It's to the lowest product found. The path's own is -0.44 eV in r²SCAN+rVV10.", "r²SCAN+rVV10": -0.64, "HSE06-D3(BJ)": -0.56, "rev-vdW-DF2": -0.53, "RPBE": -0.26}, {"member": "2, (*O)Si(OH)₃, bond to *O (a back bond)", "note": "Its own record lists a doubt.", "r²SCAN+rVV10": 0.79, "CCSD(T) on a cluster": 0.83, "HSE06-D3(BJ)": 0.8, "rev-vdW-DF2": 0.7, "RPBE": 0.09, "ωB97M-V on a cluster": 0.8}], "agreement": {"margin": 0.03, "all methods but RPBE and CCSD(T) on a cluster and ωB97M-V on a cluster": {"on_each_member's_sign": {"agree": 3, "disagree": 0}, "on_each_pair's_order": {"agree": 3, "disagree": 0}}, "all methods": {"on_each_member's_sign": {"agree": 3, "disagree": 0}, "on_each_pair's_order": {"agree": 3, "disagree": 0}}, "HSE06-D3(BJ) against r²SCAN+rVV10": {"on_each_member's_sign": {"agree": 3, "disagree": 0}, "on_each_pair's_order": {"agree": 3, "disagree": 0}, "mean_difference": 0.0667, "mean_absolute_difference_as_percent_of_the_mean_size": 7.4, "mean_absolute_difference_in_changes_between_members_as_percent_of_their_mean_size": 4.8}, "rev-vdW-DF2 against r²SCAN+rVV10": {"on_each_member's_sign": {"agree": 3, "disagree": 0}, "on_each_pair's_order": {"agree": 3, "disagree": 0}, "mean_difference": 0.0433, "mean_absolute_difference_as_percent_of_the_mean_size": 11.4, "mean_absolute_difference_in_changes_between_members_as_percent_of_their_mean_size": 9.6}, "RPBE against r²SCAN+rVV10": {"on_each_member's_sign": {"agree": 3, "disagree": 0}, "on_each_pair's_order": {"agree": 3, "disagree": 0}, "mean_difference": 0.06, "mean_absolute_difference_as_percent_of_the_mean_size": 58.1, "mean_absolute_difference_in_changes_between_members_as_percent_of_their_mean_size": 57.7}}}]}